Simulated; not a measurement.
{"formula": "RbGaUCl6", "space_group": "P-31c", "property": "band gap", "method": {"name": "HSE06, without phonons or spin–orbit coupling", "program": "dft", "known_error": "We have no test on such magnets, and in our tests on four magnetic dioxides of actinides HSE06 missed the measured gap by 0.3 eV on average."}, "notes": ["The least direct gap is taken within one spin.", "Spin–orbit coupling, which is left out, splits a partly filled f shell, and may change this gap markedly.", "The remaining notes are on the crystal's structure and ground state.", "The ground state's moments on uranium are the spins alone, without the orbital moments that spin–orbit coupling brings. The real moments on uranium, and their order, may be quite different, or they may vanish.", "r²SCAN+U can choose the wrong magnetic order, or give one to a crystal that really has none."], "caution": "Some of these results are doubtful; see the notes after them.", "structure": {"cell": {"a": 7.479, "c": 13.363}, "sites": [["Rb", "2b", 0, 0, 0], ["Ga", "2c", "1/3", "2/3", 0.25], ["U", "2d", "2/3", "1/3", 0.25], ["Cl", "12i", 0.0354, 0.387, 0.6366]], "relaxed_in": "r²SCAN+U (U = 1 eV on uranium)", "starting_structure": "a calculated one from the Alexandria database"}, "values": {"band_gap_eV": 3.02, "gap_type": "indirect, but nearly direct", "valence_top_at": "Γ", "conduction_bottom_at": "M", "least_direct_gap_eV": 3.04, "least_direct_gap_at": "Γ", "band_gap_with_spin_orbit_eV": null, "sizes_of_the_largest_moments_within_atomic_spheres_μB": {"U": 1.88}}, "ground_state": {"method": "r²SCAN+U", "program": "dft", "energy_above_hull_meV_per_atom": 121, "band_gap_eV": 1.73, "band_gap_with_spin_orbit_eV": 1.47, "magnetic_order": "ferromagnetic", "kind_of_order_is_decided_in_this_method": false}, "notes_on_the_results": {"notes": ["Both edges belong to the majority spin.", "HSE06's state is the lower of two that were found with the d or f orbitals filled differently, by 91 meV per atom.", "HSE06 with spin–orbit coupling isn't set up here for magnets. The change that the coupling makes in r²SCAN+U would leave a gap of 2.76 eV, but what it does to this partly filled shell there needn't hold in HSE06.", "The remaining notes are on the crystal's structure and ground state.", "The magnetic order is undecided, since the lowest states are too close to rank with confidence. The spins lie 7.5 Å or more apart and hardly couple, so they would be paramagnetic at all but the lowest temperatures."]}, "run_times": {"this_property": ["HSE06 single point with band energies (18 atoms, 12 k-points, bands at 3 k-points, spin-polarised): 12 min on 16 vCPUs (Intel Xeon).", "HSE06 single point with band energies (18 atoms, 12 k-points, bands at 3 k-points, spin-polarised): 3.3 min on 32 vCPUs (Intel Xeon).", "PBEsol+U single point, 2 runs (18 atoms, 2×2×2 k-mesh, spin-polarised): 33 to 42 s each on 4 vCPUs (Intel Xeon).", "PBEsol+U search for the lowest filling of the orbitals (18 atoms, 2×2×2 k-mesh, spin-polarised, light settings): 2.1 min on 4 vCPUs (Intel Xeon).", "Together these used 5.1 vCPU-hours."]}}